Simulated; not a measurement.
{"formula": "Mn3CoP2", "space_group": "Pmc2_1", "property": "electric field gradients and quadrupole couplings", "method": {"name": "r²SCAN", "program": "dft", "known_error": "In our tests on 74 crystals, none a known magnet or with a U, 83 quadrupole couplings lay typically 10% from the measured ones, but small ones can be far off, and in four salts with nearly degenerate d orbitals Fe's Mössbauer splittings were mostly 1.6 to 3 times too large."}, "notes": ["The gradients are for atoms at rest. Vzz is the tensor's principal value of largest size. A coupling is the size of eQVzz/h, for the isotope's tabulated quadrupole moment Q (Stone, IAEA, INDC(NDS)-0833, 2021). A site's number counts its element's sites in the structure's order.", "The gradients are those of the magnetic state, whose order, uneven filling of the orbitals or slight distortion can give a site a gradient or an asymmetry that the structure's symmetry forbids. Where it makes a site's atoms differ, the largest is given. An NQR line leaves out the hyperfine field of that order, which would split it.", "The remaining notes are on the crystal's structure and ground state.", "r²SCAN puts the magnetic metals Cr, Fe and Co too low in energy beside many of their compounds, so one that has been made can seem unstable, most of all where that element is among its competing phases.", "r²SCAN can give a metal moments that are too large, or that the real one lacks, and can choose the wrong order.", "r²SCAN's large moments on Mn made several metals' volumes over 5% too large in our tests."], "caution": "The crystal's structure or ground state is in some doubt; see the notes after the results.", "values": {"sites": {"Mn1": {"Vzz_1e21_V_per_m2": -2.75, "asymmetry": 0.73, "isotope": "55Mn", "quadrupole_coupling_size_MHz": 21.9, "highest_NQR_line_MHz": 6.06}, "Mn2": {"Vzz_1e21_V_per_m2": 1.83, "asymmetry": 0.74, "isotope": "55Mn", "quadrupole_coupling_size_MHz": 14.6, "highest_NQR_line_MHz": 4.02}, "Mn3": {"Vzz_1e21_V_per_m2": -1.44, "asymmetry": 0.74, "isotope": "55Mn", "quadrupole_coupling_size_MHz": 11.5, "highest_NQR_line_MHz": 3.16}, "Co": {"Vzz_1e21_V_per_m2": 2.22, "asymmetry": 0.07, "Vzz_axis": "towards a neighbouring P", "isotope": "59Co", "quadrupole_coupling_size_MHz": 22.5, "highest_NQR_line_MHz": 4.82}, "P1": {"Vzz_1e21_V_per_m2": -2.98, "asymmetry": 0.61}, "P2": {"Vzz_1e21_V_per_m2": 3.45, "asymmetry": 0.07}}}, "structure": {"cell": {"a": 3.566, "b": 6.653, "c": 5.965}, "sites": [["Mn", "2a", 0, 0.079, 0], ["Mn", "2a", 0, 0.3131, 0.3672], ["Mn", "2b", 0.5, 0.4225, 0.0433], ["Co", "2b", 0.5, 0.1826, 0.6715], ["P", "2a", 0, 0.374, 0.7374], ["P", "2b", 0.5, 0.1236, 0.3021]], "relaxed_in": "r²SCAN", "starting_structure": "a guess, made by putting other elements into another crystal's structure, and relaxing or resizing it with learned potentials"}, "ground_state": {"method": "r²SCAN", "program": "dft", "energy_above_hull_meV_per_atom": 17, "magnetic_order": "antiferromagnetic", "kind_of_order_is_decided_in_this_method": false}, "notes_on_the_results": {"notes": ["Among the atoms of Co, Vzz lies along 2 different directions.", "By Löwdin's projections, Co's d orbitals hold 8.07 electrons, and dxy + dx²−y² − (dxz + dyz)/2 − dz² is +0.05, with z along the axis of Vzz. These counts move charge from anions to cations, so they compare only between sites with like neighbours, and to about 0.03 electron. A positive imbalance makes Vzz more positive, but uneven p orbitals, which aren't counted, often outweigh it.", "At Mn1, Mn2, Mn3, P1 and P2, a coarser mesh of k-points may change the gradient by up to a quarter, or by 0.04 × 10²¹ V/m² where it is small.", "The remaining notes are on the crystal's structure and ground state.", "The magnetic order is undecided, since the runs disagree on how the lowest states rank.", "Against the structure on which the magnetic orders were first compared, the lowest one's relaxation strains the crystal by up to 3.5% and shifts atoms by up to 0.09 Å.", "The ground state's bands, in r²SCAN, touch or overlap only slightly, and that functional can close a real gap."]}, "run_times": {"this_property": ["r²SCAN single point with electric field gradients, 2 runs (24 atoms, spin-polarised): 95 s (324 k-points) and 2.8 min (648 k-points) on 16 vCPUs (AMD EPYC).", "r²SCAN single point (24 atoms, 324 k-points, spin-polarised): 91 s on 16 vCPUs (AMD EPYC).", "Together these used 94 vCPU-minutes."]}}